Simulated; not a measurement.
{"formula": "Y2MnCoSi2", "space_group": "P-4m2", "property": "magnetic moments under pressure", "method": {"name": "r²SCAN, from cells of slightly less and more volume with the shape and atoms relaxed, at 0 K", "program": "dft", "known_error": "In our tests of r²SCAN on three strongly magnetic metals, the net moment's fall with pressure was within 12% of the measured one in two of them, but three times too small in YFe₂, and in 29 crystals whose d ln m/d ln V was 1 or more, another meta-GGA found no magnetic order in half, and typically differed by a factor of two in the rest."}, "notes": ["The remaining notes are on the crystal's structure and ground state.", "r²SCAN puts the magnetic metals Cr, Fe and Co too low in energy beside many of their compounds, so one that has been made can seem unstable, most of all where that element is among its competing phases.", "r²SCAN can give a metal moments that are too large, or that the real one lacks, and can choose the wrong order."], "values": {"log_moment_slope_with_log_volume": 1.23, "hydrostatic_bulk_modulus_GPa": 88.6}, "structure": {"cell": {"a": 3.978, "c": 6.967}, "sites": [["Y", "2g", 0, 0.5, 0.3298], ["Mn", "1a", 0, 0, 0], ["Co", "1b", 0.5, 0.5, 0], ["Si", "2g", 0, 0.5, 0.7962]], "relaxed_in": "r²SCAN", "starting_structure": "a calculated one from the Open Quantum Materials Database"}, "ground_state": {"method": "r²SCAN", "program": "dft", "energy_above_hull_meV_per_atom": 35, "magnetic_order": "ferrimagnetic"}, "notes_on_the_results": {"notes": ["With 2% less and more volume (steps of 0.02 in ln V), and the shape and atoms relaxed, in the same magnetic order, the pressure changes by +1.84 and −1.70 GPa, which is a bulk modulus of 88.6 GPa. Each 1% of volume changes a by 0.34% and c by 0.32%.", "The integral of the spin density's size, which is 0.96 μB per atom, changes by −2.56% when squeezed and by +2.35% when stretched, so d ln m/d ln V is 1.23. The net moment changes by −0.009 and +0.006 μB per formula unit."]}, "run_times": {"this_property": ["r²SCAN relaxation in a fixed cell, 7 runs (6 atoms, 810 k-points, spin-polarised): from 16 s (1 step) to 26 s (4 steps) on 16 vCPUs (AMD EPYC), summing to 2.4 min."]}}